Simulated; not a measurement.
{"material": "amorphous W₇₁Ni₂₉", "family": "amorphous metals", "design": {"base": "W", "second": "Ni", "second_percent": 29, "third": null, "third_percent": 0, "fourth": null, "fourth_percent": 0}, "nominal_atomic_percent": {"Ni": 29.0, "W": 71.0}, "method": "One cell of this glass, which learned potentials quenched from the melt and DFT then relaxed. One cell's values scatter about the glass's. So fast a quench leaves more disorder than a real glass has, and the composition may really crystallise or unmix. VASP then calculated the cells in r²SCAN at one k-point, without spin. A cell counts as relaxed if no force is over 0.15 eV/Å. For the moduli, our DFT code relaxed the atoms of this cell further, to a tolerance of 0.01 eV/Å, in r²SCAN at one k-point, at VASP's volume and with spin treated as in VASP. No atom moved by more than 0.04 Å. Our DFT code then relaxed the atoms again under each of six strains, at ±1%. A cell gives no moduli if an atom then moves by over 0.15 Å. One k-point is coarse for a metal, so a finer mesh could move the moduli either way. The moduli are Voigt's averages, an upper bound. Neighbours are counted within the mean of their solid-angle shells, and their means are over the atoms. The mean bond length averages each kind of bond's median. The formation energy is from the elements' crystals and molecules, whose runs had their own cutoff and k-meshes, with no correction.", "check_against_measurements": {"summary": "Against measurements on amorphous metals, this method's mean error, and its root-mean-square error in a change, were: density 3% high and 9% (31 cases); Young's modulus 9% low and 17% (58 cases, and 2 with no value). Over amorphous materials of all sorts, they were 1% high and 2% for 50 bond lengths, and 1% high and 13% for 53 coordination numbers. No formation energy or thermal conductivity was compared. Magnetisations were compared almost only for alloys rich in Fe, Co and Ni. The spins start parallel, so a dilute alloy can keep a moment here and really be no ferromagnet, as Co₄₅Y₅₅ did, with 0.12 T. Moduli for which DFT relaxed the atoms under strain, as here, weren't compared with measurements. In those that were, a learned potential proposed how the atoms shift, which relaxes them less fully, and so gives stiffer values. So this record's method is probably further below measured moduli, on average, than that comparison shows.", "properties": {"density": {"bar": "missed, with an error in a change of 9%, against a bar of 5.5% and 80% for predicting no change", "least_change_taken_as_resolved": "10%"}, "Young's modulus": {"bar": "unchecked", "least_change_taken_as_resolved": "22%"}}}, "atoms_in_the_cell": {"Ni": 29, "W": 71}, "density_g_per_cm3": 16.769, "youngs_modulus_gpa": 162.212, "mean_coordination": 12.6, "mean_bond_length_angstrom": 2.759, "formation_energy_ev_per_atom": 0.3, "bulk_modulus_gpa": 276.183, "shear_modulus_gpa": 57.846, "failures": [], "structure_from_the_learned_potential": {"cubic_cell_side_angstrom": 11.349, "positions_angstrom": {"Ni": [[5.347, 6.522, 5.25], [6.403, 4.392, 4.979], [6.243, 8.613, 2.114], [2.657, 10.038, 9.976], [9.315, 7.757, 9.79], [9.84, 4.833, 0.636], [4.041, 0.651, 9.807], [1.968, 2.935, 0.441], [4.08, 4.815, 4.019], [9.575, 3.594, 8.833], [8.896, 1.244, 9.145], [8.997, 1.578, 6.65], [2.552, 3.936, 7.186], [6.573, 2.34, 6.399], [11.247, 9.101, 3.117], [2.268, 9.606, 3.224], [5.075, 1.127, 3.133], [4.126, 8.14, 9.539], [8.294, 8.269, 7.065], [4.611, 7.182, 7.442], [6.979, 1.924, 1.51], [6.784, 7.797, 9.262], [8.31, 3.01, 10.973], [6.01, 9.238, 7.266], [3.2, 6.702, 11.186], [11.21, 1.394, 8.592], [4.811, 1.932, 7.857], [1.092, 10.623, 8.185], [0.344, 1.033, 0.896]], "W": [[6.481, 8.586, 4.708], [4.979, 4.506, 7.172], [3.903, 7.363, 3.07], [9.471, 5.985, 7.462], [6.933, 6.254, 7.205], [2.93, 0.397, 4.734], [3.824, 10.573, 7.658], [0.699, 0.56, 3.252], [0.079, 3.519, 2.343], [5.603, 11.088, 0.853], [5.696, 3.452, 2.879], [2.272, 8.327, 7.581], [10.829, 5.162, 4.897], [2.859, 2.697, 2.839], [4.293, 2.612, 5.35], [7.827, 10.523, 5.869], [5.658, 7.193, 0.263], [8.21, 0.279, 11.253], [10.628, 10.439, 10.165], [9.393, 1.804, 2.003], [1.616, 7.505, 1.739], [7.524, 1.824, 4.262], [7.419, 10.943, 2.866], [10.022, 10.752, 7.34], [1.206, 3.631, 9.307], [6.201, 1.728, 10.277], [8.242, 9.855, 8.929], [10.915, 8.379, 7.944], [0.754, 5.973, 7.182], [6.329, 4.302, 0.349], [1.053, 5.256, 0.335], [10.512, 7.928, 0.648], [8.15, 6.619, 1.291], [4.422, 2.303, 0.738], [5.674, 10.001, 9.885], [1.697, 0.97, 10.184], [9.917, 10.602, 1.583], [10.556, 6.402, 2.735], [1.811, 5.287, 3.205], [1.163, 7.94, 10.038], [2.431, 1.525, 7.528], [6.188, 6.057, 2.887], [8.476, 3.975, 6.112], [10.727, 2.709, 10.912], [10.166, 2.521, 4.491], [8.707, 8.56, 3.099], [3.021, 6.046, 5.861], [4.666, 10.051, 3.243], [2.73, 5.872, 8.911], [8.517, 4.26, 2.999], [8.265, 6.368, 4.693], [1.002, 9.879, 5.573], [11.16, 3.442, 6.984], [8.006, 5.581, 10.014], [7.101, 3.513, 8.584], [3.961, 3.355, 9.698], [6.743, 0.426, 8.044], [5.425, 0.009, 5.533], [3.777, 8.885, 5.457], [3.882, 5.014, 1.367], [10.902, 5.705, 9.701], [5.303, 5.699, 9.517], [9.832, 11.103, 4.378], [2.911, 0.311, 1.55], [1.558, 3.132, 4.971], [0.346, 0.948, 6.084], [3.7, 9.079, 0.712], [1.325, 7.503, 4.606], [10.155, 8.213, 5.388], [1.052, 9.94, 0.803], [7.922, 9.09, 0.259]]}}, "structure_relaxed_by_dft": {"cubic_cell_side_angstrom": 11.347, "positions_angstrom": {"Ni": [[5.357, 6.547, 5.291], [6.42, 4.439, 5.054], [6.198, 8.635, 2.034], [2.668, 9.926, 9.877], [9.305, 7.771, 9.801], [9.738, 4.629, 0.72], [3.998, 0.599, 9.709], [1.993, 2.945, 0.48], [4.244, 4.957, 3.922], [9.55, 3.604, 8.823], [8.874, 1.247, 9.068], [8.909, 1.484, 6.535], [2.57, 3.854, 7.257], [6.536, 2.352, 6.358], [11.226, 9.152, 3.154], [2.245, 9.638, 3.28], [5.094, 1.146, 3.123], [4.189, 8.048, 9.554], [8.325, 8.268, 7.171], [4.541, 7.095, 7.447], [6.904, 1.828, 1.454], [6.804, 7.776, 9.279], [8.241, 3.009, 10.901], [5.99, 9.139, 7.217], [3.189, 6.738, 11.259], [11.256, 1.342, 8.62], [4.736, 1.923, 7.79], [1.107, 10.581, 8.167], [0.403, 1.135, 1.058]], "W": [[6.486, 8.562, 4.581], [4.94, 4.497, 7.186], [3.93, 7.4, 3.068], [9.512, 5.97, 7.448], [6.934, 6.28, 7.239], [2.971, 0.401, 4.869], [3.871, 10.545, 7.589], [0.729, 0.672, 3.372], [0.082, 3.585, 2.384], [5.603, 11.044, 0.808], [5.788, 3.489, 2.862], [2.253, 8.271, 7.605], [10.918, 5.254, 4.912], [2.927, 2.753, 2.911], [4.314, 2.719, 5.261], [7.86, 10.386, 5.849], [5.674, 7.164, 0.232], [8.28, 0.357, 11.227], [10.698, 10.512, 10.129], [9.323, 1.907, 2.029], [1.599, 7.578, 1.767], [7.515, 1.863, 4.209], [7.431, 10.937, 2.794], [9.973, 10.724, 7.409], [1.177, 3.631, 9.394], [6.156, 1.657, 10.209], [8.161, 9.908, 8.973], [10.921, 8.329, 7.853], [0.807, 5.902, 7.278], [6.279, 4.264, 0.356], [1.046, 5.255, 0.424], [10.508, 8.162, 0.68], [8.2, 6.617, 1.028], [4.419, 2.245, 0.731], [5.618, 9.958, 9.839], [1.702, 0.938, 10.276], [9.971, 10.748, 1.575], [10.536, 6.423, 2.681], [1.903, 5.31, 3.158], [1.051, 7.943, 10.027], [2.352, 1.438, 7.544], [6.345, 6.122, 2.882], [8.528, 3.941, 6.114], [10.68, 2.572, 10.871], [10.19, 2.591, 4.527], [8.683, 8.583, 2.974], [2.981, 5.904, 5.8], [4.663, 10.083, 3.24], [2.67, 5.875, 9.018], [8.558, 4.404, 3.106], [8.26, 6.386, 4.855], [0.959, 9.845, 5.564], [11.197, 3.379, 7.032], [8.026, 5.53, 9.958], [7.093, 3.441, 8.524], [3.924, 3.275, 9.692], [6.688, 0.406, 7.932], [5.482, 11.314, 5.466], [3.769, 8.858, 5.456], [3.944, 4.973, 1.345], [10.832, 5.665, 9.79], [5.314, 5.625, 9.517], [9.789, 11.143, 4.36], [2.916, 0.337, 1.646], [1.544, 3.128, 5.002], [0.281, 0.906, 6.103], [3.67, 9.105, 0.724], [1.304, 7.501, 4.614], [10.042, 8.314, 5.315], [1.11, 10.007, 0.847], [7.945, 9.203, 0.254]]}}, "run_times": ["tight r²SCAN relaxation in our DFT code, 5 runs (100 atoms): 28 to 138 s each on 16 vCPUs (AMD EPYC, Intel Xeon).", "r²SCAN relaxations in our DFT code at a strain of each sign, 22 runs (100 atoms): 63 to 296 s each on 16 vCPUs (AMD EPYC, Intel Xeon)."]}